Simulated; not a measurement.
{"formula": "C16H12O5S", "space_group": "P-1", "property": "refractive index and optical absorption", "method": {"name": "r²SCAN+rVV10 by independent particles, moved to HSE06's gap, without excitons, local fields, phonons or spin–orbit coupling", "program": "dft", "known_error": "In our tests on three crystals of molecules or rare-gas atoms the refractive index was 6 to 9% too high, partly because their relaxed cells are denser than the measured ones."}, "notes": ["Local fields, which are strong in a molecule or a molecular ion, would lower the index most along its bonds, and can halve the birefringence, though they hardly changed a carbonate's.", "The onsets rest on HSE06's gap, which is too narrow in such crystals, and leave out excitons, which lower a real edge and so take back much of that error, or reverse it. In our two tests, that gap lay 0.3 and 0.4 eV above the measured edge of absorption.", "Coordinates of k are in the reciprocal axes of the conventional cell.", "The remaining notes are on the crystal's structure and ground state.", "In a crystal of molecules, the gap in r²SCAN+rVV10 was typically 35 to 45% narrower than by G₀W₀ in our tests."], "structure": {"cell": {"a": 7.303, "b": 8.649, "c": 11.125, "alpha": 88.65, "beta": 72.21, "gamma": 80.06}, "sites": [["C", "2i", 0.025, 0.1551, 0.3681], ["C", "2i", 0.0472, 0.0203, 0.8145], ["C", "2i", 0.1277, 0.0361, 0.1568], ["C", "2i", 0.1479, 0.9041, 0.604], ["C", "2i", 0.15, 0.5909, 0.3121], ["C", "2i", 0.1605, 0.1253, 0.2486], ["C", "2i", 0.1852, 0.9892, 0.6958], ["C", "2i", 0.2123, 0.5233, 0.1824], ["C", "2i", 0.215, 0.5881, 0.8652], ["C", "2i", 0.2334, 0.5322, 0.9802], ["C", "2i", 0.307, 0.3785, 0.1302], ["C", "2i", 0.2967, 0.478, 0.7677], ["C", "2i", 0.3235, 0.3808, 0.9981], ["C", "2i", 0.3919, 0.3274, 0.7829], ["C", "2i", 0.3847, 0.343, 0.5848], ["C", "2i", 0.4086, 0.2723, 0.8963], ["H", "2i", 0.0164, 0.5508, 0.3687], ["H", "2i", 0.0561, 0.2232, 0.4377], ["H", "2i", 0.0765, 0.0889, 0.8847], ["H", "2i", 0.1476, 0.7067, 0.8534], ["H", "2i", 0.1222, 0.7188, 0.31], ["H", "2i", 0.2617, 0.5528, 0.3578], ["H", "2i", 0.2365, 0.0115, 0.0649], ["H", "2i", 0.2533, 0.883, 0.5107], ["H", "2i", 0.3228, 0.0306, 0.6758], ["H", "2i", 0.2629, 0.2903, 0.5761], ["H", "2i", 0.4825, 0.1553, 0.9057], ["H", "2i", 0.5079, 0.6494, 0.5065], ["O", "2i", 0.1674, 0.6178, 0.092], ["O", "2i", 0.3105, 0.4972, 0.6429], ["O", "2i", 0.3951, 0.2626, 0.3268], ["O", "2i", 0.4738, 0.2516, 0.667], ["O", "2i", 0.4711, 0.8888, 0.8789], ["S", "2i", 0.3711, 0.214, 0.21]], "relaxed_in": "r²SCAN+rVV10", "starting_structure": "a measured one from the Crystallography Open Database"}, "values": {"refractive_index_at_long_wavelengths": 1.8, "electronic_permittivity": 3.25, "refractive_index_at_589_nm": 1.86, "refractive_index_at_589_nm_by_polarisation": {"at 6° from a": 1.72, "at 20° from b": 1.79, "at 23° from c": 2.05}, "birefringence_at_long_wavelengths": 0.282, "birefringence_at_589_nm": 0.334, "abbe_number": 18, "onset_of_direct_absorption_at_1_per_μm_eV": 3.55, "onset_above_band_gap_eV": 0.02, "onset_of_direct_absorption_at_10_per_μm_eV": 4.15, "direct_absorption_at_589_nm_per_μm": 0, "efficiency_of_an_ideal_solar_cell_0.5_μm_thick_by_direct_absorption_percent": 1.0}, "ground_state": {"method": "r²SCAN+rVV10", "program": "dft", "energy_above_hull_meV_per_atom": 279, "magnetic_order": "none"}, "notes_on_the_results": {"notes": ["Every transition is moved up by 0.80 eV, which makes the least direct gap 3.55 eV, as in HSE06. The band gap in HSE06 is 3.53 eV, and without phonons nothing is absorbed between the two.", "The transition across r²SCAN+rVV10's least direct gap, at the zone-boundary point k = (0, 0.5, −0.5), is weak: its Kane energy 2|p|²/m is 0.15 eV, as a mean over polarisations. The first transition at that point whose mean Kane energy is 1 eV or more lies 0.79 eV higher.", "Some polarisation reaches 1 per μm at 3.55 eV, and at 4.41 eV all of them do, a spread of 0.86 eV. The first polarisation lies at 37° from b and the last nearly perpendicular to the bc plane, 76° apart.", "Up to 11 eV, the mean ε₂, smoothed by 0.1 eV, has 5 peaks, of which the lowest in energy and the most prominent are 3.4 at 4.6 eV, 3.5 at 5.5 eV, 4.4 at 6.2 eV and 1.1 at 8.2 eV."]}, "run_times": {"this_property": ["HSE06 single point with band energies (68 atoms, 18 k-points, bands at 8 k-points): 57 s on 32 vCPUs (Intel Xeon).", "r²SCAN+rVV10 single point with independent-particle optics (68 atoms, 32 k-points, 273 bands, k·p interpolation between the k-points): 61 s on 16 vCPUs (AMD EPYC).", "r²SCAN+rVV10 single point with independent-particle optics (68 atoms, 32 k-points, 1 k-point for the optics, 95 empty bands): 48 s on 16 vCPUs (AMD EPYC).", "Together these used 59 vCPU-minutes."]}}